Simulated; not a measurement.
{"formula": "La2MnPt3Sb4", "space_group": "P-4m2", "property": "altermagnetism and spin splitting", "method": {"name": "r²SCAN", "program": "dft", "known_error": "Its classing of a given order agreed with a second analysis for all 137 antiferromagnets in our tests, so it is as sure as the calculated order and structure."}, "notes": ["In the calculated order, spins are opposed in all of the Mn–Mn pairs at 4.62 Å and in none at 6.54 Å. The real crystal's pattern can be another.", "The values leave out spin–orbit coupling.", "The remaining notes are on the crystal's structure and ground state.", "r²SCAN can give a metal moments that are too large, or that the real one lacks, and can choose the wrong order."], "structure": {"cell": {"a": 4.624, "c": 10.834}, "sites": [["La", "2g", 0, 0.5, 0.2468], ["Mn", "1a", 0, 0, 0], ["Pt", "1b", 0.5, 0.5, 0], ["Pt", "2g", 0, 0.5, 0.6257], ["Sb", "1c", 0.5, 0.5, 0.5], ["Sb", "1d", 0, 0, 0.5], ["Sb", "2g", 0, 0.5, 0.8679]], "relaxed_in": "r²SCAN", "starting_structure": "a calculated one from the Alexandria database"}, "values": {"is_altermagnet": false, "largest_spin_moment_within_a_sphere_μB": 3.92}, "ground_state": {"method": "r²SCAN", "program": "dft", "energy_above_hull_meV_per_atom": 119, "magnetic_order": "antiferromagnetic"}, "notes_on_the_results": {"notes": ["It isn't an altermagnet, since a translation takes one spin's atoms to the other's, which makes the two spins' bands the same at every k-point. None of the orders that were searched is one."]}}